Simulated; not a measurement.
{"formula": "Ca3Ir(CN)3", "space_group": "P6_3/m", "property": "relaxed structure and formation energy", "method": {"name": "r²SCAN", "program": "dft", "known_error": "On compounds other than oxides and halides in our tests, it missed measured formation enthalpies by 0.06 eV per atom and volumes by 1.6% on average. Its competing phases and elements may have used one too. Put on one zero, their energies agreed within 0.13 meV per atom in nine of ten, but about one magnetic run in fifty ended in another state."}, "notes": ["The values with spin–orbit coupling rest on a further run, with no atom moved. All the others leave it out.", "The hull is built from a list of measured and predicted phases of these elements, in the same method. Most of those were relaxed by a learned potential and then loosely by DFT, which in a few left the potential's cell as it was.", "In our tests the cohesive energies of 22 transition metals missed by 0.4 eV per atom on average, and a compound carries its elements' errors in proportion.", "Our list of phases has no other structure of this formula, so none was compared."], "values": {"formation_energy_eV_per_atom": -0.754, "energy_above_hull_meV_per_atom": 13, "cohesive_energy_eV_per_atom": 5.81, "band_gap_eV": 0.95, "gap_is_direct": false, "least_direct_gap_eV": 1.31, "density_g_per_cm3": 4.03, "volume_Å3_per_atom": 16.09, "magnetic_order": "none", "formation_energy_with_spin_orbit_eV_per_atom": -0.752, "band_gap_with_spin_orbit_eV": 0.95, "least_direct_gap_with_spin_orbit_eV": 1.31, "dimensions_of_bonding": 3, "is_polar": false, "nearest_neighbours_Å": {"C–N": 1.23, "Ir–C": 1.88, "Ca–N": 2.36}, "neighbours": {"Ca": "4 N (1 at 2.36, 2 at 2.61 and 1 at 2.80 Å) and 4 C (2 at 2.61, 1 at 2.68 and 1 at 3.04 Å) [1 more C at 3.45 Å]", "Ir": "3 C at 1.88 Å [IrC₃ trigonal plane]", "C": "1 N at 1.23 Å, 1 Ir at 1.88 Å (N–C–Ir 173°) and 4 Ca (2 at 2.61, 1 at 2.68 and 1 at 3.04 Å)", "N": "1 C at 1.23 Å and 4 Ca (1 at 2.36, 2 at 2.61 and 1 at 2.80 Å)"}, "shortest_distances_of_other_pairs_Å": {"Ca–Ir": 3.3, "Ca–Ca": 3.79}, "lowest_mixture_of_other_formulas": [{"formula": "CaCN2", "space_group": "R-3m", "share_of_atoms": 0.6, "formation_energy_eV_per_atom": -1.025, "structure_is_from": "the Materials Project"}, {"formula": "Ca2C3", "space_group": "C2/m", "share_of_atoms": 0.25, "formation_energy_eV_per_atom": -0.28, "structure_is_from": "our own calculations"}, {"formula": "CaIr2", "space_group": "P6_3/mmc", "share_of_atoms": 0.15, "formation_energy_eV_per_atom": -0.545, "structure_is_by_analogy": true}], "energy_above_that_mixture_meV_per_atom": 13}, "structure": {"cell": {"a": 8.564, "c": 5.067}, "sites": [["Ca", "6h", 0.3566, 0.0626, 0.25], ["Ir", "2c", "1/3", "2/3", 0.25], ["C", "6h", 0.1353, 0.7044, 0.25], ["N", "6h", 0.0185, 0.748, 0.25]], "relaxed_in": "r²SCAN", "before_relaxation": {"source": "a guess, made by putting other elements into a known structure and scaling its cell", "space_group": "P6_3/m", "cell": {"a": 8.422, "c": 5.283}, "sites": [["Ca", "6h", 0.3779, 0.0715, 0.25], ["Ir", "2c", "1/3", "2/3", 0.25], ["C", "6h", 0.1478, 0.7014, 0.25], ["N", "6h", 0.0297, 0.7273, 0.25]]}}, "notes_on_the_results": {"notes": ["DFT reaches this structure both by itself and after a learned potential has taken the relaxation's first steps. No distortion of lower symmetry was looked for, except any that an order of spins or orbitals brings, so the crystal may be unstable against one.", "Through its 4 N, Ca shares edges with 4 Ca, and corners with 4 Ca (Ca–N–Ca 143 to 152°). That count leaves out Ir and C.", "The formation energy is relative to fcc Ca, fcc Ir, graphite and N₂ molecules.", "No moments survive from a start with parallel spins.", "The band gap is indirect, from a point near k = (0.32, 0.32, 0.24) to Γ. The least direct gap lies at Γ. Here k is in the reciprocal axes of the conventional cell.", "At its size, the gap in r²SCAN is typically 20 to 40% too narrow, by our tests, and can be under half the real one."]}, "run_times": {"relaxation_and_ground_state": ["The learned potential PET-MAD, first guess at the structure, which DFT may not use (20 atoms): 17 s on 4 vCPUs (AMD EPYC).", "r²SCAN single point, 4 runs (20 atoms): from 10 s (45 k-points) to 20 s (45 k-points, spin-polarised) on 4 vCPUs (AMD EPYC), summing to 66 s.", "r²SCAN single point, 2 runs (20 atoms, 288 k-points): 10 to 15 s each on 16 vCPUs (AMD EPYC).", "r²SCAN relaxation, 2 runs (20 atoms): 5 s (45 k-points, 2 steps) and 12 s (96 k-points, 7 steps) on 16 vCPUs (AMD EPYC).", "r²SCAN relaxation (20 atoms, 36 k-points, 7 steps): 18 s on 4 vCPUs (AMD EPYC).", "r²SCAN single point with band energies, 3 runs (20 atoms, 96 k-points): from 8 s (bands at 24 k-points) to 14 s (bands at 87 k-points) on 16 vCPUs (AMD EPYC), summing to 30 s.", "r²SCAN+SOC single point with band energies (20 atoms, 45 k-points, bands at 12 k-points): 15 s on 16 vCPUs (AMD EPYC).", "Together these used 30 vCPU-minutes."]}}